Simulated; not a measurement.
{"formula": "ScNiB2", "space_group": "Pnma", "property": "plasma frequency and Fermi velocity", "method": {"name": "r²SCAN", "program": "The DFT code and BoltzTraP2 26.3.1", "known_error": "In our tests on 28 metals, its plasma frequencies missed the measured ones by 13% in the median and were mostly too high, most of all in the magnets Fe and FeSn, at 1.7 and 2.6 times the measured."}, "notes": ["BoltzTraP2 interpolated the bands from 548 irreducible k-points. The sums over the Fermi surface are at 300 K, without spin–orbit coupling. The plasma frequency is Drude's, unscreened. All electrons are taken to have one mean free path λ, which isn't calculated. Correlations that make electrons heavier are left out."], "values": {"plasma_frequency_eV": 3.45, "rms_fermi_velocity_1e5_m_per_s": 3.71, "resistivity_times_mean_free_path_1e-16_ohm_m2": 16.3, "lowest_plasma_frequency_eV": 3.19, "highest_plasma_frequency_eV": 3.9, "resistivity_times_mean_free_path_along_best_axis_1e-16_ohm_m2": 11.3, "resistivity_times_mean_free_path_along_worst_axis_1e-16_ohm_m2": 21.8}, "structure": {"cell": {"a": 5.564, "b": 3.362, "c": 8.807}, "sites": [["Sc", "4c", 0.1307, 0.25, 0.1336], ["Ni", "4c", 0.1226, 0.25, 0.4367], ["B", "4c", 0.0306, 0.25, 0.672], ["B", "4c", 0.2183, 0.25, 0.8346]], "relaxed_in": "r²SCAN", "starting_structure": "a calculated one from the Alexandria database"}, "ground_state": {"method": "r²SCAN", "program": "dft", "energy_above_hull_meV_per_atom": 34, "magnetic_order": "none"}, "notes_on_the_results": {"notes": ["The plasma frequency is 3.90 eV along b, 3.23 along c and 3.19 along a, with a root mean square of 3.45. On their own k-mesh, these sums have 0.34 states per eV and atom at the Fermi level.", "The resistivity times λ is 11.3 × 10⁻¹⁶ Ω m² along b, 20.1 along c and 21.8 along a, with a harmonic mean of 16.3."]}, "run_times": {"this_property": ["r²SCAN single point with band energies, 5 runs (16 atoms, 270 k-points): from 10 s (bands at 90 k-points) to 28 s (bands at 320 k-points) on 16 vCPUs (AMD EPYC), summing to 86 s.", "BoltzTraP2, band interpolation and Boltzmann transport, 3 runs (16 atoms): from 3 s (6 bands, 90 irreducible k-points) to 6 s (7 bands, 548 irreducible k-points) on 4 vCPUs (AMD EPYC), summing to 12 s.", "Together these used 24 vCPU-minutes."]}}